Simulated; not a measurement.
{"formula": "La4Ni2Zn3", "space_group": "C2/m", "property": "relaxed structure and formation energy", "method": {"name": "r²SCAN", "program": "dft", "known_error": "On alloys and other crystals with few anions or none in our tests, it missed measured formation enthalpies by 0.05 eV per atom and volumes by 1.5% on average. Its competing phases and elements may have used any of our builds. Put on one zero, their energies agreed within 0.13 meV per atom in nine of ten, but about one magnetic run in fifty ended in another state."}, "notes": ["A learned potential took the relaxation's first steps, and DFT finished it. No distortion of lower symmetry was looked for, except any that an order of spins or orbitals brings, so the crystal may be unstable against one.", "The hull is built from a list of measured and predicted phases of these elements, in the same method. Most of those were relaxed by a learned potential and then loosely by DFT, which in a few left the potential's cell as it was.", "In our tests the cohesive energies of 22 transition metals missed by 0.4 eV per atom on average, and a compound carries its elements' errors in proportion.", "The states at the Fermi level are averaged over about 0.1 eV.", "A label such as La1 counts that element's sites, in the structure's order.", "The formation energy is relative to double hcp La, ferromagnetic fcc Ni and hcp Zn."], "values": {"formation_energy_eV_per_atom": -0.29, "energy_above_hull_meV_per_atom": 39, "cohesive_energy_eV_per_atom": 3.56, "band_gap_eV": 0.0, "states_at_fermi_level_per_eV_per_atom": 0.79, "unenhanced_sommerfeld_coefficient_mJ_per_K2_per_mol_of_atoms": 1.86, "density_g_per_cm3": 6.95, "volume_Å3_per_atom": 23.07, "magnetic_order": "none", "dimensions_of_bonding": 3, "is_polar": false, "nearest_neighbours_Å": {"Ni–Zn": 2.58, "Zn–Zn": 2.62, "La–Ni": 2.76}, "neighbours": {"La1": "3 Ni (1 at 2.76 and 2 at 3.05 Å), 4 Zn (1 at 3.24, 1 at 3.27 and 2 at 3.34 Å) and 5 La (1 at 3.50 and 4 at 3.58 Å)", "La2": "2 Ni at 2.79 and 3.02 Å, 6 Zn (2 at 3.17, 2 at 3.19 and 2 at 3.26 Å) and 4 La (1 at 3.38, 1 at 3.50 and 2 at 3.58 Å)", "Ni": "4 Zn (2 at 2.58 and 2 at 2.82 Å) and 5 La at 2.76 to 3.05 Å", "Zn1": "2 Zn at 2.62 Å, 4 Ni at 2.82 Å and 6 La (4 at 3.17 and 2 at 3.27 Å)", "Zn2": "2 Ni at 2.58 Å, 2 Zn at 2.62 and 3.33 Å and 7 La at 3.19 to 3.34 Å"}, "shortest_distances_of_other_pairs_Å": {"Ni–Ni": 3.57}, "lowest_mixture_of_other_formulas": [{"formula": "La11Ni4Zn9", "space_group": "Cmmm", "share_of_atoms": 0.812, "formation_energy_eV_per_atom": -0.332, "structure_is_from": "Alexandria"}, {"formula": "La3Ni4Zn2", "space_group": "C2/m", "share_of_atoms": 0.13, "formation_energy_eV_per_atom": -0.342, "structure_is_from": "OQMD"}, {"formula": "LaNi", "space_group": "Cmcm", "share_of_atoms": 0.058, "formation_energy_eV_per_atom": -0.264, "structure_is_from": "the Materials Project"}], "energy_above_that_mixture_meV_per_atom": 39}, "structure": {"cell": {"a": 14.795, "b": 4.368, "c": 6.747, "beta": 107.75}, "sites": [["La", "4i", 0.2315, 0, 0.1939], ["La", "4i", 0.4257, 0, 0.6473], ["Ni", "4i", 0.3926, 0, 0.0681], ["Zn", "2a", 0, 0, 0], ["Zn", "4i", 0.0897, 0, 0.7205]], "relaxed_in": "r²SCAN", "before_relaxation": {"source": "a calculated one from the Alexandria database", "space_group": "C2/m", "cell": {"a": 15.048, "b": 4.371, "c": 6.799, "beta": 108.49}, "sites": [["La", "4i", 0.23, 0, 0.1948], ["La", "4i", 0.4284, 0, 0.649], ["Ni", "4i", 0.3905, 0, 0.0632], ["Zn", "2a", 0, 0, 0], ["Zn", "4i", 0.0925, 0, 0.7173]]}}, "notes_on_the_results": {"notes": ["Another structure of this formula, one built by analogy with a form of Nd₄Ni₂Zn₃, in space group P2/m, lies 37 meV per atom below the crystal. That structure has a formation energy of −0.327 eV per atom and 23.4 Å³ per atom, and is listed with 9 atoms in its primitive cell. On its own mesh of k-points, that structure's gap is zero in r²SCAN.", "No lower state came from starting with parallel or opposed spins."]}, "run_times": {"relaxation_and_ground_state": ["The learned potential PET-OMat, first guess at the structure, which DFT may not use (9 atoms): 8 s on 4 vCPUs (AMD EPYC).", "r²SCAN single point, 4 runs (9 atoms): from 15 s (200 k-points, light settings) to 44 s (48 k-points, spin-polarised) on 4 vCPUs (Intel Xeon), summing to 96 s.", "r²SCAN single point, 9 runs: from 9 s (9 atoms, 160 k-points, spin-polarised, light settings) to 27 s (18 atoms, 100 k-points, spin-polarised, light settings) on 16 vCPUs, summing to 2.1 min.", "r²SCAN relaxation (9 atoms, 200 k-points, 6 steps): 12 s on 16 vCPUs (AMD EPYC).", "r²SCAN single point with band energies (9 atoms, 225 k-points, bands at 282 k-points): 32 s on 16 vCPUs (Intel Xeon).", "Together these used 53 vCPU-minutes."]}}